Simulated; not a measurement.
{"formula": "Sr2NiZn3Ge4", "space_group": "P-4m2", "property": "optical response and colour of a metal", "method": {"name": "r²SCAN", "program": "dft", "known_error": "In our tests on 21 metals, its reflectance near 633 nm missed the measured one by 4 percentage points in the median, but by 19 to 28 in copper, TiN and AuAl₂, and in an earlier test by 38 in VN."}, "notes": ["The spectrum is that of independent particles, without local fields or spin–orbit coupling. The free electrons' damping isn't calculated, but taken as 0.1 eV. The transitions between bands are smeared by 0.1 eV, and their lifetimes, which would smooth peaks and dips, are left out.", "A reflectance is a flat surface's at normal incidence, and the colour is that of its mirror reflection in daylight. They and ε are means over polarisations. The film is free-standing and has that mean ε, and the sunlight is AM1.5G. The sphere is far smaller than the wavelength, and a value for a range is a mean over photon energy. The dip is the lowest clear local minimum from 390 to 750 nm, and its place is only rough.", "The lowest plasmon is taken as the first energy at which ε₁ rises through zero with an ε₂ under 2, or under 5 if that zero is sharp. The strongest peak of energy loss can lie far higher. Over 8 eV ε₁ often grazes zero, so the plasmon can be many eV wide, and another zero could have counted. Its energy hasn't been tested against measurement."], "values": {"unscreened_plasma_energy_of_free_electrons_eV": 4.92, "least_unscreened_plasma_energy_over_polarisations_eV": 3.03, "polarisation_of_plasmon_and_onset": "across c", "lowest_plasmon_eV": 13.77, "interband_onset_eV": null, "reflectance_percent": {"450 nm": 51, "550 nm": 45, "633 nm": 50, "650 nm": 52}, "permittivity_at_633_nm": {"ε1": 2.2, "ε2": 10}, "dip_in_reflectance": {"wavelength_nm": 560, "reflectance_percent": 45}, "interband_ε2": {"0.5 eV": 74, "0.75 eV": 45, "1 eV": 31, "1.25 eV": 16, "1.5 eV": 9.8, "2 eV": 11, "3 eV": 9.9, "5 eV": 8.6}, "colour_CIELAB": {"L*": 75, "a*": 1, "b*": -4, "C*": 4}, "sunlight_absorbed_by_an_opaque_piece_percent": 39, "daylight_through_a_10_nm_film_percent": 31, "width_of_hyperbolic_range_eV": 0.18, "absorption_of_a_small_sphere_in_water_um2_per_um3": {"400 to 700 nm": 19, "700 to 1350 nm": 6.5}, "mean_interband_ε2_from_800_to_2500_nm": 32}, "structure": {"cell": {"a": 4.324, "c": 10.405}, "sites": [["Sr", "2g", 0, 0.5, 0.2431], ["Ni", "1a", 0, 0, 0], ["Zn", "1b", 0.5, 0.5, 0], ["Zn", "2g", 0, 0.5, 0.6375], ["Ge", "1c", 0.5, 0.5, 0.5], ["Ge", "1d", 0, 0, 0.5], ["Ge", "2g", 0, 0.5, 0.8798]], "relaxed_in": "r²SCAN", "starting_structure": "a calculated one from the Alexandria database"}, "ground_state": {"method": "r²SCAN", "program": "dft", "energy_above_hull_meV_per_atom": 57, "magnetic_order": "none"}, "notes_on_the_results": {"notes": ["The free electrons' plasma energy is 4.92 eV (5.6 across c and 3.0 along c). The plasmon is given for light polarised across c, where the crystal conducts best. That polarisation's ε₁ first rises through zero at 2.19 eV, but with an ε₂ of 11 that is too damped to count as a plasmon. The lowest zero that is sharp, or has little loss, is the plasmon at 13.77 eV.", "Up to 8 eV, the mean ε₂ of the transitions between bands has local peaks of 17 at 2.4 eV and 12 at 4.0 eV. For light polarised across c, the ε₂ of the transitions between bands is already over 1 at 0.3 eV, the lowest energy that is looked at, so no onset is given. A clear window, in which it stays under 1 just above the plasmon, is looked for only where the plasmon lies under 5 eV.", "At 633 nm, by axis, ε is −4.3 + 8.7i across c and 15 + 13i along c. Depending on the polarisation, it reflects 53% across c and 43% along c, a contrast of 10 points.", "Between 0.5 and 5 eV, a small sphere of it in water absorbs with its most prominent peak at 1.97 eV, where its cross-section for each volume is 18 μm² per μm³ and ε is −4.0 + 8.8i for the polarisation that absorbs most. By 5 eV that cross-section has risen further, to 62. The sphere's plasmon needs ε₁ near −3.5 and a small ε₂.", "From 1.61 eV to 1.79 eV the crystal is hyperbolic: ε₁ is negative for one polarisation and positive for another, and in both larger in size than ε₂. The loss matters least at 1.65 eV, where ε is −14 + 10i across c and 6.4 + 4.7i along c. Its lower end is set by the positive ε₁, and just beyond it ε is 4.6 + 5.0i along c. Its upper end is set by the negative ε₁, and just beyond it ε is −9.0 + 9.1i across c."]}, "run_times": {"this_property": ["r²SCAN single point with independent-particle optics (10 atoms, 294 k-points, 147-point k-mesh for the optics, 138 bands, k·p interpolation between the k-points): 1.9 min on 4 vCPUs (AMD EPYC)."]}}